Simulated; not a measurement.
{"material": "amorphous Mg₀.₉B₀.₁O₁.₀₅ on GaN", "family": "amorphous insulators on GaN and silicon carbide", "design": {"channel": "GaN", "host": "Mg", "guest": "B", "share": 0.1, "nitrogen": 0}, "what": "one cell of amorphous Mg₀.₉B₀.₁O₁.₀₅", "formula": "Mg58B6O67", "method": "Quenched from the melt with the learned potential PET-MAD, which also gave the vibrations, and relaxed with its cell in r²SCAN (our DFT code). The gap with vibrations is from one snapshot, so its difference from the gap at rest is noisy. A gap is at Γ. It passes over one filled level for every 20 anions, and up to as many empty ones that are spread over fewer than ten atoms. The optical permittivity is from r²SCAN in VASP.", "check_against_measurements": {"summary": "Barriers for holes were compared with 18 photoemission values from three groups, mostly of simple oxides on GaN. A change of insulator within one group's values was 0.63 eV off, against 1.03 eV for predicting no change, but among the metal oxides alone it was hardly better than predicting no change. Barriers for electrons failed the same check (1.6 eV off, no better than no change), and oxynitrides, the interface's own dipole and the other properties are unchecked.", "properties": {"barrier for holes": {"bar": "missed, with an error in a change of 0.63 eV, where 0.5 was allowed and predicting no change gives 1.03", "least_change_taken_as_resolved": "0.65 eV"}}, "failed": {"barrier for electrons": "an error in a change of 1.63 eV, against a bar of 0.50 and 1.60 for predicting no change"}}, "known_limit": "Against 12 measured cases on GaN and SiC, ten of this method's conduction edges were within about 0.8 eV, as often high as low. MgO's was about 3 eV too low, and that of an oxide of Al and Ti 1.5 eV too high. So a change in the barrier for electrons between insulators was no better than predicting none.", "caveats": ["By our own rule, a cell is partly crystallised if its cations' strongest Bragg peak is over half a perfect crystal's. Glassy ones have 0.15 to 0.4 of it, and some lie between.", "The hybrid's gaps of these glasses can miss those of real films by about 2 eV either way. Silica's is 9.9 eV against a measured 8.9 (Afanas'ev and Stesmans, 2000), and MgO's barriers on GaN are 2.3 eV for holes and 0.1 for electrons, against a measured 1.2 and 2.8 (Supardan and colleagues, 2019)."], "quench_ps": 14.1, "partly_crystallised": false, "density_g_cm3": 2.806, "optical_permittivity_zz": 2.802, "gap_ev": {"r2scan": 3.632, "hse06": 4.624, "dielectric_dependent_pbe0": 6.374, "dielectric_dependent_pbe0_with_vibrations": 6.038}, "cations": {"B": {"anions_around": 3.0, "median_bond_angstrom": 1.381}, "Mg": {"anions_around": 4.586, "median_bond_angstrom": 2.029}}, "largest_force_left_ev_angstrom": 0.033, "structure_from_learned_potential": {"lattice_angstrom": [[11.474, 0.0, 0.0], [0.0, 11.474, 0.0], [0.0, 0.0, 11.474]], "sites_fractional": [["Mg", 0.0434, 0.1349, 0.0873], ["Mg", 0.9063, 0.5019, 0.3991], ["Mg", 0.395, 0.062, 0.8725], ["Mg", 0.4138, 0.4934, 0.4888], ["O", 0.6543, 0.8174, 0.9604], ["O", 0.4233, 0.2295, 0.7754], ["B", 0.0006, 0.7735, 0.8563], ["O", 0.8284, 0.646, 0.3315], ["O", 0.3125, 0.0208, 0.7315], ["O", 0.7295, 0.7387, 0.1762], ["Mg", 0.1815, 0.6416, 0.4017], ["Mg", 0.5944, 0.2185, 0.8309], ["Mg", 0.6807, 0.4328, 0.8691], ["O", 0.4309, 0.6667, 0.9612], ["Mg", 0.3467, 0.9683, 0.08], ["O", 0.3886, 0.148, 0.5386], ["Mg", 0.7307, 0.2541, 0.1816], ["Mg", 0.3074, 0.2307, 0.1544], ["O", 0.0736, 0.0382, 0.2479], ["O", 0.5545, 0.3415, 0.9526], ["Mg", 0.2168, 0.4428, 0.0907], ["Mg", 0.6552, 0.9086, 0.4438], ["Mg", 0.543, 0.419, 0.1032], ["O", 0.3871, 0.1524, 0.2811], ["Mg", 0.1126, 0.3007, 0.8738], ["Mg", 0.0817, 0.8832, 0.5943], ["Mg", 0.8414, 0.8226, 0.6692], ["O", 0.9894, 0.9975, 0.6836], ["O", 0.5776, 0.6079, 0.5321], ["O", 0.5939, 0.5859, 0.8671], ["Mg", 0.4768, 0.05, 0.6577], ["Mg", 0.3728, 0.2632, 0.413], ["O", 0.3554, 0.138, 0.0189], ["O", 0.2429, 0.3961, 0.9222], ["Mg", 0.0602, 0.8633, 0.0631], ["O", 0.5684, 0.7539, 0.3848], ["O", 0.1505, 0.2652, 0.7027], ["O", 0.5032, 0.9076, 0.5649], ["O", 0.3924, 0.4638, 0.6563], ["Mg", 0.2937, 0.725, 0.0575], ["O", 0.8003, 0.851, 0.341], ["O", 0.6355, 0.4305, 0.6977], ["O", 0.2685, 0.3825, 0.4657], ["O", 0.9022, 0.0888, 0.3568], ["O", 0.9659, 0.7573, 0.578], ["Mg", 0.8231, 0.8227, 0.0455], ["Mg", 0.1292, 0.4179, 0.3819], ["Mg", 0.4271, 0.8164, 0.2971], ["O", 0.8834, 0.8097, 0.8472], ["O", 0.3119, 0.8992, 0.3894], ["Mg", 0.6465, 0.4031, 0.3715], ["Mg", 0.5594, 0.7578, 0.1177], ["Mg", 0.8646, 0.2599, 0.4249], ["O", 0.5609, 0.038, 0.8247], ["B", 0.5548, 0.6397, 0.4175], ["B", 0.9065, 0.4872, 0.8168], ["Mg", 0.8953, 0.0358, 0.5331], ["O", 0.329, 0.6549, 0.4853], ["O", 0.625, 0.1822, 0.6398], ["Mg", 0.7341, 0.5461, 0.6075], ["O", 0.7194, 0.7059, 0.6861], ["Mg", 0.5025, 0.3231, 0.64], ["O", 0.0021, 0.4391, 0.8744], ["O", 0.397, 0.6976, 0.1884], ["O", 0.1376, 0.2817, 0.1237], ["B", 0.7802, 0.7476, 0.2847], ["Mg", 0.9512, 0.9885, 0.8627], ["O", 0.0365, 0.9578, 0.4383], ["O", 0.4465, 0.7173, 0.7164], ["O", 0.6833, 0.4143, 0.198], ["Mg", 0.8501, 0.1925, 0.9388], ["Mg", 0.8378, 0.0525, 0.19], ["O", 0.5164, 0.3385, 0.4651], ["Mg", 0.0239, 0.6006, 0.6359], ["Mg", 0.7162, 0.0539, 0.7135], ["O", 0.0172, 0.1575, 0.8959], ["O", 0.7917, 0.047, 0.8651], ["O", 0.9598, 0.7294, 0.0735], ["O", 0.7575, 0.9468, 0.5844], ["O", 0.9387, 0.5083, 0.1444], ["Mg", 0.237, 0.8876, 0.7993], ["Mg", 0.9825, 0.3484, 0.1767], ["O", 0.9253, 0.9717, 0.0625], ["Mg", 0.0092, 0.1689, 0.7024], ["O", 0.2183, 0.8057, 0.6505], ["Mg", 0.349, 0.8283, 0.5417], ["Mg", 0.3864, 0.3081, 0.9255], ["O", 0.6809, 0.0924, 0.117], ["Mg", 0.5753, 0.7637, 0.616], ["Mg", 0.9481, 0.7723, 0.4092], ["Mg", 0.607, 0.1824, 0.4641], ["O", 0.3787, 0.3966, 0.1471], ["Mg", 0.7674, 0.3151, 0.658], ["O", 0.0801, 0.8626, 0.8844], ["O", 0.5868, 0.5832, 0.0708], ["Mg", 0.2868, 0.1719, 0.6744], ["B", 0.0077, 0.0327, 0.3461], ["O", 0.0308, 0.6635, 0.8348], ["Mg", 0.4827, 0.8, 0.8639], ["Mg", 0.297, 0.6461, 0.657], ["Mg", 0.066, 0.6323, 0.1851], ["O", 0.0529, 0.5494, 0.4709], ["O", 0.1965, 0.5271, 0.2627], ["O", 0.8904, 0.4909, 0.699], ["Mg", 0.4058, 0.0358, 0.413], ["Mg", 0.7705, 0.5582, 0.1666], ["Mg", 0.5433, 0.0664, 0.2175], ["O", 0.9787, 0.3534, 0.3442], ["Mg", 0.7355, 0.692, 0.8531], ["O", 0.0851, 0.7497, 0.3123], ["O", 0.5742, 0.038, 0.3798], ["O", 0.3556, 0.8926, 0.9259], ["O", 0.1651, 0.6023, 0.0324], ["O", 0.7788, 0.4308, 0.4863], ["Mg", 0.3727, 0.5444, 0.2437], ["O", 0.7607, 0.2851, 0.8324], ["O", 0.4871, 0.9154, 0.1639], ["O", 0.7145, 0.2392, 0.3488], ["B", 0.5329, 0.6076, 0.9674], ["O", 0.2145, 0.8725, 0.1258], ["O", 0.5161, 0.5489, 0.3476], ["Mg", 0.6598, 0.9959, 0.9622], ["Mg", 0.2282, 0.4059, 0.6348], ["Mg", 0.5171, 0.557, 0.7174], ["O", 0.8816, 0.2003, 0.5894], ["O", 0.8242, 0.541, 0.8926], ["Mg", 0.9715, 0.5804, 0.9908], ["Mg", 0.1628, 0.541, 0.8664], ["O", 0.8872, 0.2165, 0.114], ["O", 0.1714, 0.547, 0.6998], ["Mg", 0.1717, 0.8957, 0.2925]]}, "structure_after_r2scan": {"lattice_angstrom": [[11.347, -0.175, -0.038], [-0.175, 11.504, -0.201], [-0.038, -0.201, 11.553]], "sites_fractional": [["Mg", 0.0434, 0.1393, 0.0806], ["Mg", 0.9026, 0.5023, 0.3975], ["Mg", 0.3939, 0.061, 0.8727], ["Mg", 0.4153, 0.4883, 0.49], ["O", 0.6597, 0.8201, 0.9618], ["O", 0.4223, 0.2284, 0.7765], ["B", 0.0038, 0.7765, 0.8544], ["O", 0.8234, 0.644, 0.3294], ["O", 0.3079, 0.0182, 0.7311], ["O", 0.7279, 0.7452, 0.1813], ["Mg", 0.1809, 0.6445, 0.4013], ["Mg", 0.5931, 0.2194, 0.8302], ["Mg", 0.6816, 0.4346, 0.8689], ["O", 0.4424, 0.6754, 0.9719], ["Mg", 0.3471, 0.9699, 0.0802], ["O", 0.3795, 0.1452, 0.5389], ["Mg", 0.7277, 0.2557, 0.1765], ["Mg", 0.3069, 0.2329, 0.1559], ["O", 0.0804, 0.0395, 0.2506], ["O", 0.5574, 0.3417, 0.9549], ["Mg", 0.2171, 0.4445, 0.0891], ["Mg", 0.6499, 0.9062, 0.4508], ["Mg", 0.5439, 0.4225, 0.1048], ["O", 0.3851, 0.1497, 0.2797], ["Mg", 0.1131, 0.3047, 0.8694], ["Mg", 0.0841, 0.8872, 0.5937], ["Mg", 0.8432, 0.8272, 0.669], ["O", 0.987, 0.9972, 0.6823], ["O", 0.5757, 0.6045, 0.5336], ["O", 0.5948, 0.5851, 0.8671], ["Mg", 0.4742, 0.0501, 0.6568], ["Mg", 0.3671, 0.2585, 0.4154], ["O", 0.3499, 0.139, 0.0181], ["O", 0.246, 0.3999, 0.9213], ["Mg", 0.0628, 0.867, 0.0612], ["O", 0.5668, 0.7494, 0.3904], ["O", 0.1485, 0.2634, 0.701], ["O", 0.5037, 0.903, 0.5724], ["O", 0.3915, 0.4576, 0.6539], ["Mg", 0.2965, 0.7224, 0.0642], ["O", 0.7986, 0.8478, 0.3555], ["O", 0.6362, 0.4298, 0.6979], ["O", 0.2642, 0.3794, 0.4606], ["O", 0.9047, 0.0886, 0.3544], ["O", 0.9655, 0.758, 0.5777], ["Mg", 0.8223, 0.8259, 0.0537], ["Mg", 0.1266, 0.4201, 0.3781], ["Mg", 0.4309, 0.8161, 0.2989], ["O", 0.887, 0.8111, 0.8436], ["O", 0.3109, 0.8925, 0.3908], ["Mg", 0.6439, 0.3997, 0.3706], ["Mg", 0.5582, 0.758, 0.1172], ["Mg", 0.8633, 0.2582, 0.4221], ["O", 0.5614, 0.0408, 0.8255], ["B", 0.5534, 0.6354, 0.42], ["B", 0.9077, 0.4881, 0.8136], ["Mg", 0.8936, 0.0335, 0.5286], ["O", 0.3311, 0.6495, 0.4849], ["O", 0.6211, 0.1799, 0.6381], ["Mg", 0.7341, 0.5455, 0.6077], ["O", 0.7201, 0.7058, 0.6869], ["Mg", 0.501, 0.3199, 0.6398], ["O", 0.0028, 0.4408, 0.8707], ["O", 0.3987, 0.6917, 0.1936], ["O", 0.1373, 0.2855, 0.1239], ["B", 0.7764, 0.7481, 0.291], ["Mg", 0.9533, 0.9891, 0.8616], ["O", 0.0391, 0.9633, 0.4392], ["O", 0.4471, 0.7128, 0.7225], ["O", 0.6837, 0.4144, 0.2005], ["Mg", 0.8521, 0.1984, 0.9342], ["Mg", 0.8404, 0.0631, 0.1873], ["O", 0.5156, 0.3331, 0.4658], ["Mg", 0.027, 0.6053, 0.6363], ["Mg", 0.7163, 0.0577, 0.7121], ["O", 0.0189, 0.1609, 0.895], ["O", 0.7953, 0.0494, 0.8616], ["O", 0.9588, 0.7328, 0.0733], ["O", 0.7561, 0.946, 0.587], ["O", 0.9368, 0.5103, 0.1396], ["Mg", 0.2395, 0.8816, 0.7979], ["Mg", 0.9817, 0.3536, 0.1731], ["O", 0.9292, 0.9768, 0.0631], ["Mg", 0.0043, 0.1673, 0.7022], ["O", 0.2163, 0.7999, 0.6465], ["Mg", 0.3486, 0.8252, 0.5399], ["Mg", 0.3859, 0.3078, 0.9277], ["O", 0.68, 0.0901, 0.1155], ["Mg", 0.5747, 0.7615, 0.6204], ["Mg", 0.9465, 0.7699, 0.4118], ["Mg", 0.6065, 0.1803, 0.4633], ["O", 0.3787, 0.3975, 0.1466], ["Mg", 0.7714, 0.3197, 0.657], ["O", 0.0844, 0.8683, 0.8849], ["O", 0.5973, 0.5825, 0.0693], ["Mg", 0.2829, 0.1683, 0.6783], ["B", 0.0115, 0.0341, 0.3461], ["O", 0.0356, 0.667, 0.8337], ["Mg", 0.486, 0.8012, 0.8678], ["Mg", 0.2977, 0.6437, 0.6543], ["Mg", 0.065, 0.635, 0.1846], ["O", 0.0524, 0.5515, 0.4707], ["O", 0.1926, 0.528, 0.2611], ["O", 0.8907, 0.4888, 0.6966], ["Mg", 0.3979, 0.0359, 0.4093], ["Mg", 0.7689, 0.5614, 0.166], ["Mg", 0.5482, 0.0633, 0.2228], ["O", 0.9726, 0.3553, 0.3388], ["Mg", 0.7411, 0.6941, 0.8514], ["O", 0.0837, 0.7495, 0.3156], ["O", 0.5682, 0.0308, 0.3841], ["O", 0.3585, 0.8945, 0.9246], ["O", 0.1641, 0.6021, 0.0329], ["O", 0.7775, 0.4283, 0.4859], ["Mg", 0.3702, 0.5423, 0.2506], ["O", 0.762, 0.287, 0.8297], ["O", 0.485, 0.9127, 0.1651], ["O", 0.7104, 0.2334, 0.342], ["B", 0.5403, 0.6096, 0.9693], ["O", 0.2171, 0.8683, 0.1282], ["O", 0.516, 0.5416, 0.3485], ["Mg", 0.6646, 0.9976, 0.9586], ["Mg", 0.2243, 0.4024, 0.6303], ["Mg", 0.5171, 0.5545, 0.7184], ["O", 0.8795, 0.1994, 0.5864], ["O", 0.8267, 0.5443, 0.8886], ["Mg", 0.9731, 0.5831, 0.9894], ["Mg", 0.1644, 0.542, 0.8652], ["O", 0.8857, 0.2197, 0.1092], ["O", 0.1718, 0.5438, 0.6993], ["Mg", 0.1711, 0.8953, 0.2926]]}, "run_times": ["r²SCAN and HSE06 on the channel's crystal in our DFT code (4 atoms): 11 s on 16 vCPUs (Intel Xeon).", "melt, quench and vibrations of the glass with PET-MAD, 6 runs (131 atoms): 2,729 to 3,323 s each on 4 vCPUs (AMD EPYC).", "r²SCAN relaxation of the glass in our DFT code, 6 runs (131 atoms): 112 to 210 s each on 16 vCPUs (AMD EPYC).", "levels of the glass in our DFT code, once with HSE06 and twice with dielectric-dependent PBE0, 6 runs (131 atoms): 301 to 661 s each on 16 vCPUs (AMD EPYC, Intel Xeon).", "melt and quench of the insulator on the channel with PET-MAD, 10 runs (308 atoms): 829 to 6,040 s each on 16 vCPUs (AMD EPYC, Intel Xeon).", "r²SCAN relaxation of the stack in our DFT code, 10 runs (398 atoms): 351 to 791 s each on 16 vCPUs (AMD EPYC, Intel Xeon)."]}